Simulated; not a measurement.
{"formula": "CaLu2O4", "space_group": "Pnma", "property": "point defect", "of": {"defect": "Lu on Ca's site"}, "method": {"name": "DD-RSH-CAM supercell at one k-point, with the atoms held where r²SCAN left them after a search in PBEsol, and corrected for its size", "program": "VASP 6.6.1, with our DFT code for the band gap and the permittivities, and pydefect 0.10.1 for the correction", "known_error": "This sort of defect wasn't checked systematically, but donors' levels deeper than 0.1 eV were 0.4 eV from measured ones on average, and anion vacancies' 0.2 eV."}, "notes": ["Charges from +1 to −1 were calculated, in a supercell of 84 atoms whose images lie 9.7 Å apart. There, at one mean-value k-point, away from Γ, VASP relaxed eleven defect structures with PBEsol, and then, with r²SCAN, the best at each charge that the defect held. A relaxation stops, often at its first step in the second functional, once it is predicted to gain under 4 meV more in the first or 8 meV in the second, and that gain is counted. One that runs out of steps may have up to 50 meV left. The size correction (after Kumagai and Oba) uses a static permittivity of 18 to 48 by axis.", "VASP then ran DD-RSH-CAM on four of the defect's structures and on the perfect cell, with the atoms held. Those are the states that were stable in r²SCAN or might become so, and the hybrid hasn't tested any other charge. The valence-band top is the perfect cell's highest level, moved by r²SCAN's step from its k-point to the true top, and the gap of 6.9 eV is DD-RSH-CAM's by our DFT code. DD-RSH-CAM's share of exact exchange falls from 100% at short range to 25% at long range, which is the inverse of the crystal's electronic permittivity, and is half way between at 0.3 Å.", "Only the nearest neighbours are listed, so longer bonds may be left out.", "The remaining notes are on the crystal's structure and ground state.", "The gap in r²SCAN is typically 20 to 30% too narrow, by our tests."], "caution": "Some of these results are doubtful; see the notes after them.", "values": {"host_band_gap_eV": 6.85, "stable_charges": [1, 0, -1], "transition_levels": [{"charges": "+1/0", "above_valence_band_eV": 6.07, "below_conduction_band_eV": 0.79}, {"charges": "0/-1", "above_valence_band_eV": 6.3, "below_conduction_band_eV": 0.55}]}, "structure": {"cell": {"a": 9.692, "b": 3.285, "c": 11.549}, "sites": [["Ca", "4c", 0.2454, 0.25, 0.1489], ["Lu", "4c", 0.0769, 0.25, 0.8895], ["Lu", "4c", 0.0786, 0.25, 0.3876], ["O", "4c", 0.0781, 0.25, 0.5801], ["O", "4c", 0.2866, 0.25, 0.8185], ["O", "4c", 0.3685, 0.25, 0.5214], ["O", "4c", 0.491, 0.25, 0.2858]], "relaxed_in": "r²SCAN", "starting_structure": "a measured one from the Crystallography Open Database"}, "ground_state": {"method": "r²SCAN", "program": "our DFT code", "energy_above_hull_meV_per_atom": 32, "magnetic_order": "none"}, "notes_on_the_results": {"notes": ["As the Fermi level rises through the gap, the defect's charge goes from +1 to 0, then −1. (+1/0) lies 6.07 eV above the valence-band top and 0.79 eV below the conduction-band bottom. (0/−1) lies 6.30 eV above the valence-band top and 0.55 eV below the conduction-band bottom.", "Counting from the valence-band top, the study from r²SCAN's energies, in HSE06's gap of 5.3 eV, has (+1/0) at 4.88 eV; (0/−1) unsettled at 5.22 eV. That puts (+1/0) 0.47 eV below HSE06's conduction-band bottom. That study's energy at a charge of 0 isn't plain r²SCAN's, whose self-interaction tends to spread a carrier. The trapped electron's energy is taken from its orbital, as calculated in the same structure without that carrier. Not all of that study's levels are settled.", "At a charge of +1, it has 8 O at 2.35 to 2.76 Å, where Ca had 8 O at 2.47 to 2.86 Å. At a charge of 0, with one unpaired electron and 66% of the atoms' spin on three Lu, it has 8 O at 2.36 to 2.99 Å, where Ca had 8 O at 2.47 to 2.86 Å. At a charge of −1, it has 7 O at 2.36 to 2.83 Å, where Ca had 8 O at 2.47 to 2.86 Å (of which 1 O is now 3.07 Å away), and lies 0.3 Å off the site.", "With self-interaction taken out, the study in r²SCAN traps an electron 0.47 eV from the conduction-band bottom, at a charge of 0. Methods can differ by half an eV or more on such a carrier, even on one structure.", "At a charge of −1 the extra electrons spread widely from each of the search's usual starting structures that settled in PBEsol, whose conduction band lies too low. So four distorted starting structures were relaxed again at a k-point where that band lies 0.70 eV higher. The lowest structure that kept those electrons localised was relaxed in r²SCAN at the usual k-point, and kept them there too.", "The charge 0 is stable by only 0.11 eV, which is within this method's error, so it may not be stable at all. In our tests on nine oxides of Zn, Cd or main-group metals, DD-RSH-CAM's gap was always wider than the measured one, by 0.7 eV on average. So this gap may be too wide, and levels may lie nearer one edge or both than is given."]}, "run_times": {"this_property": ["Our DFT code, r²SCAN DFPT permittivity and Born charges with their ground state (28 atoms, 24 k-points, further k-points of its own for the field's response): 27 s on 16 vCPUs (AMD EPYC).", "Our DFT code, RPA@r²SCAN dielectric matrix at one q-point with its ground state (28 atoms, 3 k-points, 1,534 empty bands, 150 eV screening cutoff): 67 s on 16 vCPUs (Intel Xeon).", "Our DFT code, DD-RSH-CAM single point (28 atoms, 12 k-points): 2.0 min on 16 vCPUs (AMD EPYC).", "Our DFT code, r²SCAN single point (28 atoms, 24 k-points): 21 s on 4 vCPUs (Intel Xeon 6975P-C).", "Our DFT code, HSE06 single point (28 atoms, 12 k-points): 70 s on 16 vCPUs (Intel Xeon).", "Our DFT code, r²SCAN single point with band energies (28 atoms, 81 k-points, bands at 4 k-points): 30 s on 4 vCPUs (Intel Xeon 6975P-C).", "Our DFT code, r²SCAN DFPT Γ-point phonons, permittivity and Born charges with their ground state (28 atoms, 24 k-points, further k-points of its own for the field's response): 1.8 min on 16 vCPUs (AMD EPYC).", "pydefect, finite-size charge corrections, 21 runs: 2 to 4 s each on 4 vCPUs, summing to 56 s.", "Its runs, timed or not, include those on the perfect crystal, and the semilocal search for the defect's structures."]}}